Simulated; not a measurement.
{"formula": "RbH2PO4", "space_group": "I-42d", "property": "the elastic constants, and the bulk, shear and Young's moduli", "method": {"name": "small strains, starting from the crystal as relaxed in optB86b-vdW", "program": "VASP 6.6.1", "run_in": "optB86b-vdW", "as_run": ["VASP strained the relaxed crystal, in optB86b-vdW."], "in_general": "The cell is strained slightly along each independent direction, its atoms are relaxed, and the elastic constants are read from the stresses, in the ground state's own method and magnetic order. The moduli are Hill's means for a dense polycrystal at 0 K. They say how a perfect crystal gives at first, and nothing of when it yields or breaks. Our DFT code, VASP or ABINIT gives the forces and stresses, and our own scripts fit the constants to them. Outside our DFT code they also relax the atoms, and they correct VASP's stress for its cutoff.", "caveats": ["In the real crystal, the H of each of the shortest hydrogen bonds lies in one of two places at random. Here it lies midway between them."]}, "notes": ["VASP strained the relaxed crystal, in optB86b-vdW."], "caution": "Some of these results are doubtful; see the notes after them.", "values": {"bulk_modulus_in_GPa": null, "shear_modulus_in_GPa": null, "Young's_modulus_in_GPa": null}, "structure": {"cell": {"a": 7.55, "c": 7.241}, "sites": [["Rb", "4a", 0, 0, 0], ["H", "8d", 0.3605, 0.25, 0.125], ["P", "4b", 0, 0, 0.5], ["O", "16e", 0.0898, 0.6439, 0.8721]], "relaxed_in": "optB86b-vdW", "starting_structure": "a calculated one from the Materials Project"}, "notes_on_the_results": {"notes": ["Stiffness: a strain of about 1% moves atoms by up to 0.20 Å, and that cell ends about 6 meV per atom below the relaxed crystal. So the crystal is unstable, or only a small barrier keeps it from a lower structure, and there are no reliable elastic constants. Atoms of the site H move furthest, one of them roughly along b, under the strain ε₃ = +1%, ε₆ = −1.5% (x along a and y in the plane of a and b).", "A linear fit to the stresses all the same gives, in GPa, C₁₁ = 82.6, C₁₂ = −6.2, C₁₃ = 17.2, C₃₃ = 59.4, C₄₄ = 12.8, C₆₆ = 0.2 (atoms relaxed under strains of about 1%, x along a and y in the plane of a and b). Hill's mean of those gives a bulk modulus of 31.2 GPa and a shear modulus of 9.7 GPa. These numbers may be far off, and don't count as results.", "That fit includes the lower structure's stress, so its numbers aren't this crystal's."]}, "run_times": {"this_calculation": ["The learned potential PET-OMat, finite-difference Hessian to precondition DFT's relaxation, 4 runs (16 atoms): 10 to 16 s each on 4 vCPUs (Intel Xeon), summing to 51 s.", "VASP, optB86b-vdW relaxation in a fixed cell for the elastic constants, 4 runs (16 atoms, 5×5×5 k-mesh): from 9.4 min (13 steps) to 22 min (20 steps) on 32 vCPUs, summing to 52 min.", "Together these used 28 vCPU-hours."]}}